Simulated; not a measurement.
{"material": "amorphous Al₂Ba₂O₅ on 4H-SiC", "family": "amorphous insulators on GaN and silicon carbide", "design": {"channel": "4H-SiC", "host": "Al", "guest": "Ba", "share": 0.5, "nitrogen": 0}, "what": "one periodic stack of amorphous Al₂Ba₂O₅ and 4H-SiC(0001), with two interfaces", "formula": "Al22Ba22C120H24O67Si120", "method": "Quenched from the melt with the learned potential PET-MAD, and partly relaxed in r²SCAN with the channel's inner planes held. The barriers use this stack's line-up, HSE06 edges for the channel, and dielectric-dependent PBE0 edges for the vibrating glass. The channel is two mirrored halves, whose backs are capped with hydrogen and face each other across a gap.", "check_against_measurements": {"summary": "Barriers for holes were compared with 18 photoemission values from three groups, mostly of simple oxides on GaN. A change of insulator within one group's values was 0.63 eV off, against 1.03 eV for predicting no change, but among the metal oxides alone it was hardly better than predicting no change. Barriers for electrons failed the same check (1.6 eV off, no better than no change), and oxynitrides, the interface's own dipole and the other properties are unchecked.", "properties": {"barrier for holes": {"bar": "missed, with an error in a change of 0.63 eV, where 0.5 was allowed and predicting no change gives 1.03", "least_change_taken_as_resolved": "0.65 eV"}}, "failed": {"barrier for electrons": "an error in a change of 1.63 eV, against a bar of 0.50 and 1.60 for predicting no change"}}, "known_limit": "Against 12 measured cases on GaN and SiC, ten of this method's conduction edges were within about 0.8 eV, as often high as low. MgO's was about 3 eV too low, and that of an oxide of Al and Ti 1.5 eV too high. So a change in the barrier for electrons between insulators was no better than predicting none.", "caveats": ["By our own rule, a cell is partly crystallised if its cations' strongest Bragg peak is over half a perfect crystal's. Glassy ones have 0.15 to 0.4 of it, and some lie between.", "The hybrid's gaps of these glasses can miss those of real films by about 2 eV either way. Silica's is 9.9 eV against a measured 8.9 (Afanas'ev and Stesmans, 2000), and MgO's barriers on GaN are 2.3 eV for holes and 0.1 for electrons, against a measured 1.2 and 2.8 (Supardan and colleagues, 2019)."], "against_photoemission": "This very pair wasn't compared. In the check's Al₂O₃ on 4H-SiC, the insulator's conduction edge over the channel's valence edge is 0.82 eV below one group's measured value, and the barrier for holes is 0.71 eV above one group's measured value. In the check's Al₂Hf₂O₇ on 4H-SiC, the insulator's conduction edge over the channel's valence edge is 0.24 eV below one group's measured value, and the barrier for holes is 1.01 eV above one group's measured value. This design may miss by another amount.", "quench_ps": 13.8, "partly_crystallised": false, "strongest_bragg_peak_of_the_cations": 0.212, "barriers_ev": {"electrons": 1.205, "holes": 1.213}, "r2scan_gap_at_one_k_point_ev": 1.778, "largest_force_left_ev_angstrom": 0.171, "structure_from_learned_potential": {"lattice_angstrom": [[9.228, 5.328, 0.0], [-9.228, 5.328, 0.0], [0.0, 0.0, 49.486]], "sites_fractional": [["Si", 1.0, 0.5008, 0.5544], ["Si", 0.1709, 0.8354, 0.554], ["Si", 0.999, 0.0044, 0.5526], ["Si", 0.1677, 0.3332, 0.5547], ["Si", 0.3341, 0.6693, 0.5568], ["Si", 0.331, 0.1677, 0.5515], ["Si", 0.5023, 0.5021, 0.5538], ["Si", 0.6648, 0.8359, 0.5542], ["Si", 0.4961, 0.0026, 0.5548], ["Si", 0.6686, 0.3376, 0.5531], ["Si", 0.8361, 0.6704, 0.5531], ["Si", 0.833, 0.1675, 0.5523], ["C", 0.1666, 0.6665, 0.5421], ["C", 0.3331, 0.002, 0.5402], ["C", 0.1653, 0.1684, 0.5401], ["C", 0.3341, 0.5014, 0.5424], ["C", 0.4988, 0.8362, 0.5422], ["C", 0.5009, 0.3347, 0.5411], ["C", 0.6676, 0.6701, 0.5413], ["C", 0.8318, 0.001, 0.5405], ["C", 0.6661, 0.1688, 0.5417], ["C", 0.8347, 0.5024, 0.5405], ["C", 0.0026, 0.8375, 0.5419], ["C", 0.0012, 0.3345, 0.5415], ["Si", 0.1668, 0.6664, 0.5035], ["Si", 0.3332, 0.9998, 0.5025], ["Si", 0.1662, 0.167, 0.5023], ["Si", 0.3334, 0.5006, 0.5036], ["Si", 0.4992, 0.8335, 0.5036], ["Si", 0.5004, 0.3337, 0.5027], ["Si", 0.6664, 0.6673, 0.503], ["Si", 0.8328, 1.0, 0.5025], ["Si", 0.6662, 0.1668, 0.5029], ["Si", 0.8337, 0.5004, 0.5027], ["Si", 0.0007, 0.8341, 0.5031], ["Si", 0.0006, 0.3338, 0.503], ["C", 0.1667, 0.5, 0.4903], ["C", 0.3333, 0.8333, 0.4903], ["C", 0.1667, 1.0, 0.4903], ["C", 0.3333, 0.3333, 0.4903], ["C", 0.5, 0.6667, 0.4903], ["C", 0.5, 0.1667, 0.4903], ["C", 0.6667, 0.5, 0.4903], ["C", 0.8333, 0.8333, 0.4903], ["C", 0.6667, 1.0, 0.4903], ["C", 0.8333, 0.3333, 0.4903], ["C", 0.0, 0.6667, 0.4903], ["C", 0.0, 0.1667, 0.4903], ["Si", 0.1667, 0.5, 0.452], ["Si", 0.3333, 0.8333, 0.452], ["Si", 0.1667, 1.0, 0.452], ["Si", 0.3333, 0.3333, 0.452], ["Si", 0.5, 0.6667, 0.452], ["Si", 0.5, 0.1667, 0.452], ["Si", 0.6667, 0.5, 0.452], ["Si", 0.8333, 0.8333, 0.452], ["Si", 0.6667, 1.0, 0.452], ["Si", 0.8333, 0.3333, 0.452], ["Si", 0.0, 0.6667, 0.452], ["Si", 0.0, 0.1667, 0.452], ["C", 0.1667, 0.6667, 0.4393], ["C", 0.3333, 0.0, 0.4393], ["C", 0.1667, 0.1667, 0.4393], ["C", 0.3333, 0.5, 0.4393], ["C", 0.5, 0.8333, 0.4393], ["C", 0.5, 0.3333, 0.4393], ["C", 0.6667, 0.6667, 0.4393], ["C", 0.8333, 0.0, 0.4393], ["C", 0.6667, 0.1667, 0.4393], ["C", 0.8333, 0.5, 0.4393], ["C", 0.0, 0.8333, 0.4393], ["C", 0.0, 0.3333, 0.4393], ["Si", 0.1667, 0.6667, 0.4011], ["Si", 0.3333, 0.0, 0.4011], ["Si", 0.1667, 0.1667, 0.4011], ["Si", 0.3333, 0.5, 0.4011], ["Si", 0.5, 0.8333, 0.4011], ["Si", 0.5, 0.3333, 0.4011], ["Si", 0.6667, 0.6667, 0.4011], ["Si", 0.8333, 0.0, 0.4011], ["Si", 0.6667, 0.1667, 0.4011], ["Si", 0.8333, 0.5, 0.4011], ["Si", 0.0, 0.8333, 0.4011], ["Si", 0.0, 0.3333, 0.4011], ["C", 1.0, 0.5, 0.3885], ["C", 0.1667, 0.8333, 0.3885], ["C", 0.0, 0.0, 0.3885], ["C", 0.1667, 0.3333, 0.3885], ["C", 0.3333, 0.6667, 0.3885], ["C", 0.3333, 0.1667, 0.3885], ["C", 0.5, 0.5, 0.3885], ["C", 0.6667, 0.8333, 0.3885], ["C", 0.5, 1.0, 0.3885], ["C", 0.6667, 0.3333, 0.3885], ["C", 0.8333, 0.6667, 0.3885], ["C", 0.8333, 0.1667, 0.3885], ["Si", 1.0, 0.5, 0.3503], ["Si", 0.1667, 0.8333, 0.3503], ["Si", 0.0, 0.0, 0.3503], ["Si", 0.1667, 0.3333, 0.3503], ["Si", 0.3333, 0.6667, 0.3503], ["Si", 0.3333, 0.1667, 0.3503], ["Si", 0.5, 0.5, 0.3503], ["Si", 0.6667, 0.8333, 0.3503], ["Si", 0.5, 1.0, 0.3503], ["Si", 0.6667, 0.3333, 0.3503], ["Si", 0.8333, 0.6667, 0.3503], ["Si", 0.8333, 0.1667, 0.3503], ["C", 0.1667, 0.6667, 0.3375], ["C", 0.3333, 0.0, 0.3375], ["C", 0.1667, 0.1667, 0.3375], ["C", 0.3333, 0.5, 0.3375], ["C", 0.5, 0.8333, 0.3375], ["C", 0.5, 0.3333, 0.3375], ["C", 0.6667, 0.6667, 0.3375], ["C", 0.8333, 0.0, 0.3375], ["C", 0.6667, 0.1667, 0.3375], ["C", 0.8333, 0.5, 0.3375], ["C", 0.0, 0.8333, 0.3375], ["C", 0.0, 0.3333, 0.3375], ["H", 0.1667, 0.6667, 0.3159], ["H", 0.3333, 0.0, 0.3159], ["H", 0.1667, 0.1667, 0.3159], ["H", 0.3333, 0.5, 0.3159], ["H", 0.5, 0.8333, 0.3159], ["H", 0.5, 0.3333, 0.3159], ["H", 0.6667, 0.6667, 0.3159], ["H", 0.8333, 0.0, 0.3159], ["H", 0.6667, 0.1667, 0.3159], ["H", 0.8333, 0.5, 0.3159], ["H", 0.0, 0.8333, 0.3159], ["H", 0.0, 0.3333, 0.3159], ["Si", 0.0007, 0.5022, 0.0075], ["Si", 0.1661, 0.8373, 0.9996], ["Si", 0.9994, 0.0011, 0.9998], ["Si", 0.1679, 0.3373, 1.0], ["Si", 0.3339, 0.6704, 0.0012], ["Si", 0.3316, 0.1708, 0.9998], ["Si", 0.4999, 0.5022, 0.0008], ["Si", 0.6653, 0.8352, 0.9973], ["Si", 0.5001, 0.0118, 0.9983], ["Si", 0.6661, 0.336, 0.9999], ["Si", 0.8368, 0.6728, 0.0001], ["Si", 0.8307, 0.1677, 0.9976], ["C", 0.1669, 0.6707, 0.0132], ["C", 0.3318, 0.0031, 0.0123], ["C", 0.1653, 0.17, 0.0123], ["C", 0.3331, 0.5029, 0.0137], ["C", 0.5003, 0.8408, 0.0113], ["C", 0.5001, 0.3355, 0.0131], ["C", 0.6682, 0.6697, 0.0121], ["C", 0.8321, 0.0018, 0.0115], ["C", 0.6676, 0.1708, 0.0124], ["C", 0.8333, 0.5028, 0.0125], ["C", 0.0011, 0.8361, 0.0135], ["C", 0.9999, 0.3342, 0.0125], ["Si", 0.1674, 0.6682, 0.0518], ["Si", 0.3333, 0.0008, 0.0505], ["Si", 0.1667, 0.1672, 0.0507], ["Si", 0.3336, 0.5002, 0.0513], ["Si", 0.5011, 0.8356, 0.0501], ["Si", 0.4997, 0.3331, 0.0509], ["Si", 0.6672, 0.6681, 0.0505], ["Si", 0.8323, 0.9998, 0.05], ["Si", 0.6662, 0.1664, 0.0505], ["Si", 0.8323, 0.5002, 0.0516], ["Si", 0.0001, 0.8344, 0.0511], ["Si", 0.9998, 0.3323, 0.0514], ["C", 0.1667, 0.5, 0.0635], ["C", 0.3333, 0.8333, 0.0635], ["C", 0.1667, 1.0, 0.0635], ["C", 0.3333, 0.3333, 0.0635], ["C", 0.5, 0.6667, 0.0635], ["C", 0.5, 0.1667, 0.0635], ["C", 0.6667, 0.5, 0.0635], ["C", 0.8333, 0.8333, 0.0635], ["C", 0.6667, 1.0, 0.0635], ["C", 0.8333, 0.3333, 0.0635], ["C", 0.0, 0.6667, 0.0635], ["C", 0.0, 0.1667, 0.0635], ["Si", 0.1667, 0.5, 0.1018], ["Si", 0.3333, 0.8333, 0.1018], ["Si", 0.1667, 1.0, 0.1018], ["Si", 0.3333, 0.3333, 0.1018], ["Si", 0.5, 0.6667, 0.1018], ["Si", 0.5, 0.1667, 0.1018], ["Si", 0.6667, 0.5, 0.1018], ["Si", 0.8333, 0.8333, 0.1018], ["Si", 0.6667, 1.0, 0.1018], ["Si", 0.8333, 0.3333, 0.1018], ["Si", 0.0, 0.6667, 0.1018], ["Si", 0.0, 0.1667, 0.1018], ["C", 0.1667, 0.6667, 0.1145], ["C", 0.3333, 0.0, 0.1145], ["C", 0.1667, 0.1667, 0.1145], ["C", 0.3333, 0.5, 0.1145], ["C", 0.5, 0.8333, 0.1145], ["C", 0.5, 0.3333, 0.1145], ["C", 0.6667, 0.6667, 0.1145], ["C", 0.8333, 0.0, 0.1145], ["C", 0.6667, 0.1667, 0.1145], ["C", 0.8333, 0.5, 0.1145], ["C", 0.0, 0.8333, 0.1145], ["C", 0.0, 0.3333, 0.1145], ["Si", 0.1667, 0.6667, 0.1527], ["Si", 0.3333, 0.0, 0.1527], ["Si", 0.1667, 0.1667, 0.1527], ["Si", 0.3333, 0.5, 0.1527], ["Si", 0.5, 0.8333, 0.1527], ["Si", 0.5, 0.3333, 0.1527], ["Si", 0.6667, 0.6667, 0.1527], ["Si", 0.8333, 0.0, 0.1527], ["Si", 0.6667, 0.1667, 0.1527], ["Si", 0.8333, 0.5, 0.1527], ["Si", 0.0, 0.8333, 0.1527], ["Si", 0.0, 0.3333, 0.1527], ["C", 1.0, 0.5, 0.1653], ["C", 0.1667, 0.8333, 0.1653], ["C", 0.0, 0.0, 0.1653], ["C", 0.1667, 0.3333, 0.1653], ["C", 0.3333, 0.6667, 0.1653], ["C", 0.3333, 0.1667, 0.1653], ["C", 0.5, 0.5, 0.1653], ["C", 0.6667, 0.8333, 0.1653], ["C", 0.5, 1.0, 0.1653], ["C", 0.6667, 0.3333, 0.1653], ["C", 0.8333, 0.6667, 0.1653], ["C", 0.8333, 0.1667, 0.1653], ["Si", 1.0, 0.5, 0.2035], ["Si", 0.1667, 0.8333, 0.2035], ["Si", 0.0, 0.0, 0.2035], ["Si", 0.1667, 0.3333, 0.2035], ["Si", 0.3333, 0.6667, 0.2035], ["Si", 0.3333, 0.1667, 0.2035], ["Si", 0.5, 0.5, 0.2035], ["Si", 0.6667, 0.8333, 0.2035], ["Si", 0.5, 1.0, 0.2035], ["Si", 0.6667, 0.3333, 0.2035], ["Si", 0.8333, 0.6667, 0.2035], ["Si", 0.8333, 0.1667, 0.2035], ["C", 0.1667, 0.6667, 0.2163], ["C", 0.3333, 0.0, 0.2163], ["C", 0.1667, 0.1667, 0.2163], ["C", 0.3333, 0.5, 0.2163], ["C", 0.5, 0.8333, 0.2163], ["C", 0.5, 0.3333, 0.2163], ["C", 0.6667, 0.6667, 0.2163], ["C", 0.8333, 0.0, 0.2163], ["C", 0.6667, 0.1667, 0.2163], ["C", 0.8333, 0.5, 0.2163], ["C", 0.0, 0.8333, 0.2163], ["C", 0.0, 0.3333, 0.2163], ["H", 0.1667, 0.6667, 0.2379], ["H", 0.3333, 0.0, 0.2379], ["H", 0.1667, 0.1667, 0.2379], ["H", 0.3333, 0.5, 0.2379], ["H", 0.5, 0.8333, 0.2379], ["H", 0.5, 0.3333, 0.2379], ["H", 0.6667, 0.6667, 0.2379], ["H", 0.8333, 0.0, 0.2379], ["H", 0.6667, 0.1667, 0.2379], ["H", 0.8333, 0.5, 0.2379], ["H", 0.0, 0.8333, 0.2379], ["H", 0.0, 0.3333, 0.2379], ["O", 0.8351, 0.6622, 0.5861], ["O", 0.499, 0.0439, 0.9653], ["Al", 0.2946, 0.1224, 0.713], ["Ba", 0.352, 0.7855, 0.76], ["Al", 0.6819, 0.5189, 0.6017], ["O", 0.5562, 0.9375, 0.6926], ["Ba", 0.7887, 0.8713, 0.8048], ["O", 0.8384, 0.1833, 0.9658], ["Ba", 0.4624, 0.889, 0.848], ["Al", 0.501, 0.2061, 0.9511], ["Al", 0.3426, 0.577, 0.8127], ["Al", 0.1831, 0.8663, 0.6912], ["O", 0.7796, 0.4736, 0.8972], ["O", 0.8198, 0.3363, 0.6952], ["O", 0.3096, 0.1757, 0.8181], ["O", 0.2274, 0.2443, 0.6371], ["O", 0.7787, 0.7668, 0.8519], ["Al", 0.4028, 0.7624, 0.6882], ["O", 0.4735, 0.6927, 0.6636], ["O", 0.2605, 0.7847, 0.672], ["O", 0.9263, 0.5654, 0.8223], ["O", 0.483, 0.5006, 0.9681], ["O", 0.27, 0.9483, 0.7231], ["O", 0.2264, 0.2091, 0.8657], ["Ba", 0.904, 0.3783, 0.9314], ["O", 0.3393, 0.6715, 0.589], ["Ba", 0.6339, 0.3378, 0.665], ["O", 0.5509, 0.5109, 0.8806], ["O", 0.8234, 0.3136, 0.6355], ["O", 0.9975, 0.758, 0.6954], ["O", 0.4708, 0.6518, 0.8397], ["O", 0.661, 0.342, 0.967], ["O", 0.2219, 0.0458, 0.6802], ["O", 0.6861, 0.3548, 0.5875], ["Al", 0.3479, 0.1548, 0.8546], ["O", 0.2365, 0.6677, 0.8136], ["O", 0.6887, 0.0347, 0.8216], ["Al", 0.1767, 0.2201, 0.8301], ["O", 0.9813, 0.4813, 0.5875], ["O", 0.8272, 0.1646, 0.5868], ["O", 0.8563, 0.6792, 0.9672], ["O", 0.7277, 0.7831, 0.7357], ["O", 0.5981, 0.813, 0.8869], ["O", 0.5319, 0.252, 0.8609], ["Al", 0.008, 0.8336, 0.9519], ["O", 0.4798, 0.0168, 0.5874], ["Ba", 0.1442, 0.1553, 0.9255], ["Ba", 0.6269, 0.1577, 0.725], ["O", 0.1552, 0.8269, 0.9668], ["O", 0.1765, 0.3516, 0.9668], ["Ba", 0.7413, 0.805, 0.6825], ["O", 0.5235, 0.4986, 0.5867], ["Ba", 0.856, 0.0594, 0.8688], ["O", 0.3403, 0.1797, 0.9668], ["Ba", 0.3858, 0.4665, 0.7379], ["O", 0.6383, 0.9797, 0.7639], ["O", 0.9923, 0.0268, 0.5865], ["Al", 0.1634, 0.1582, 0.6043], ["O", 0.7042, 0.2575, 0.7844], ["O", 0.4155, 0.1021, 0.6347], ["Ba", 0.9369, 0.2215, 0.6692], ["O", 0.2735, 0.9681, 0.8492], ["Ba", 0.9651, 0.7135, 0.8695], ["Al", 0.0225, 0.1694, 0.7383], ["O", 0.4313, 0.0031, 0.799], ["Ba", 0.2542, 0.4595, 0.8781], ["Al", 0.323, 0.0159, 0.6028], ["Ba", 0.0163, 0.6987, 0.6283], ["Al", 0.5953, 0.3712, 0.8893], ["Al", 0.6194, 0.0752, 0.7926], ["O", 0.4252, 0.6008, 0.7818], ["O", 0.0493, 0.6229, 0.7674], ["Al", 0.3327, 0.5091, 0.9549], ["O", 0.8158, 0.0008, 0.6368], ["O", 0.1902, 0.8472, 0.5867], ["Al", 0.2624, 0.1062, 0.6477], ["O", 0.168, 0.3123, 0.5875], ["O", 0.4646, 0.2712, 0.7112], ["Ba", 0.9761, 0.3288, 0.7932], ["O", 0.1688, 0.1506, 0.7294], ["O", 0.8634, 0.0798, 0.7167], ["O", 0.9953, 0.1095, 0.8257], ["O", 0.3134, 0.1595, 0.585], ["Ba", 0.0359, 0.5309, 0.7188], ["O", 0.9903, 0.8492, 0.9179], ["O", 0.9255, 0.0427, 0.7647], ["Ba", 0.0019, 0.8385, 0.7475], ["Al", 0.7633, 0.9551, 0.7438], ["Ba", 0.6572, 0.4119, 0.8153], ["Al", 0.8321, 0.3251, 0.6017], ["Ba", 0.3662, 0.5224, 0.6247], ["O", 0.115, 0.8576, 0.7994], ["Al", 0.8297, 0.0036, 0.6025], ["O", 0.6812, 0.8569, 0.5872], ["O", 0.0846, 0.3486, 0.7458], ["O", 0.3203, 0.656, 0.9686], ["Ba", 0.4874, 0.8482, 0.9317], ["Ba", 0.5367, 0.9328, 0.6358], ["O", 0.6544, 0.8248, 0.9649], ["Al", 0.6026, 0.6816, 0.865], ["O", 0.0099, 0.2674, 0.9006], ["O", 0.2222, 0.3972, 0.823], ["O", 0.3658, 0.5551, 0.922], ["O", 0.7076, 0.5539, 0.6354], ["Al", 0.0758, 0.6727, 0.8017], ["O", 0.3259, 0.6479, 0.716], ["O", 0.1513, 0.9899, 0.6222], ["Al", 0.2748, 0.9938, 0.8125], ["O", 0.0096, 0.9874, 0.9672], ["O", 0.5007, 0.2515, 0.9174], ["Ba", 0.6719, 0.6386, 0.9285]]}, "structure_after_r2scan": {"lattice_angstrom": [[9.228, 5.328, 0.0], [-9.228, 5.328, 0.0], [0.0, 0.0, 49.486]], "sites_fractional": [["Si", 0.0005, 0.4989, 0.5538], ["Si", 0.1706, 0.8316, 0.5538], ["Si", 0.9979, 0.0007, 0.5525], ["Si", 0.1669, 0.3284, 0.5551], ["Si", 0.3345, 0.6667, 0.557], ["Si", 0.3305, 0.1642, 0.5518], ["Si", 0.5029, 0.4996, 0.5542], ["Si", 0.6641, 0.8334, 0.5539], ["Si", 0.4962, 0.0001, 0.5544], ["Si", 0.6693, 0.335, 0.5534], ["Si", 0.8357, 0.6676, 0.5533], ["Si", 0.8329, 0.1655, 0.5523], ["C", 0.1672, 0.664, 0.5418], ["C", 0.3328, 0.9996, 0.5401], ["C", 0.165, 0.165, 0.5402], ["C", 0.3338, 0.4983, 0.5429], ["C", 0.4983, 0.8337, 0.542], ["C", 0.5007, 0.3318, 0.5414], ["C", 0.6673, 0.6677, 0.5413], ["C", 0.8317, 0.9991, 0.5404], ["C", 0.6663, 0.1668, 0.5416], ["C", 0.8344, 0.5003, 0.5405], ["C", 0.0022, 0.8346, 0.5419], ["C", 0.0016, 0.332, 0.5415], ["Si", 0.167, 0.6659, 0.5035], ["Si", 0.3332, 0.9995, 0.5026], ["Si", 0.1661, 0.1664, 0.5025], ["Si", 0.3333, 0.4999, 0.5039], ["Si", 0.499, 0.833, 0.5036], ["Si", 0.5004, 0.3331, 0.5029], ["Si", 0.6663, 0.6668, 0.5031], ["Si", 0.8328, 0.9998, 0.5025], ["Si", 0.6663, 0.1666, 0.503], ["Si", 0.8336, 0.5, 0.5028], ["Si", 0.0006, 0.8336, 0.5031], ["Si", 0.0008, 0.3334, 0.5031], ["C", 0.1667, 0.5, 0.4903], ["C", 0.3333, 0.8333, 0.4903], ["C", 0.1667, 1.0, 0.4903], ["C", 0.3333, 0.3333, 0.4903], ["C", 0.5, 0.6667, 0.4903], ["C", 0.5, 0.1667, 0.4903], ["C", 0.6667, 0.5, 0.4903], ["C", 0.8333, 0.8333, 0.4903], ["C", 0.6667, 1.0, 0.4903], ["C", 0.8333, 0.3333, 0.4903], ["C", 0.0, 0.6667, 0.4903], ["C", 0.0, 0.1667, 0.4903], ["Si", 0.1667, 0.5, 0.452], ["Si", 0.3333, 0.8333, 0.452], ["Si", 0.1667, 1.0, 0.452], ["Si", 0.3333, 0.3333, 0.452], ["Si", 0.5, 0.6667, 0.452], ["Si", 0.5, 0.1667, 0.452], ["Si", 0.6667, 0.5, 0.452], ["Si", 0.8333, 0.8333, 0.452], ["Si", 0.6667, 1.0, 0.452], ["Si", 0.8333, 0.3333, 0.452], ["Si", 0.0, 0.6667, 0.452], ["Si", 0.0, 0.1667, 0.452], ["C", 0.1667, 0.6667, 0.4393], ["C", 0.3333, 0.0, 0.4393], ["C", 0.1667, 0.1667, 0.4393], ["C", 0.3333, 0.5, 0.4393], ["C", 0.5, 0.8333, 0.4393], ["C", 0.5, 0.3333, 0.4393], ["C", 0.6667, 0.6667, 0.4393], ["C", 0.8333, 0.0, 0.4393], ["C", 0.6667, 0.1667, 0.4393], ["C", 0.8333, 0.5, 0.4393], ["C", 0.0, 0.8333, 0.4393], ["C", 0.0, 0.3333, 0.4393], ["Si", 0.1667, 0.6667, 0.4011], ["Si", 0.3333, 0.0, 0.4011], ["Si", 0.1667, 0.1667, 0.4011], ["Si", 0.3333, 0.5, 0.4011], ["Si", 0.5, 0.8333, 0.4011], ["Si", 0.5, 0.3333, 0.4011], ["Si", 0.6667, 0.6667, 0.4011], ["Si", 0.8333, 0.0, 0.4011], ["Si", 0.6667, 0.1667, 0.4011], ["Si", 0.8333, 0.5, 0.4011], ["Si", 0.0, 0.8333, 0.4011], ["Si", 0.0, 0.3333, 0.4011], ["C", 1.0, 0.5, 0.3885], ["C", 0.1667, 0.8333, 0.3885], ["C", 0.0, 0.0, 0.3885], ["C", 0.1667, 0.3333, 0.3885], ["C", 0.3333, 0.6667, 0.3885], ["C", 0.3333, 0.1667, 0.3885], ["C", 0.5, 0.5, 0.3885], ["C", 0.6667, 0.8333, 0.3885], ["C", 0.5, 1.0, 0.3885], ["C", 0.6667, 0.3333, 0.3885], ["C", 0.8333, 0.6667, 0.3885], ["C", 0.8333, 0.1667, 0.3885], ["Si", 1.0, 0.5, 0.3503], ["Si", 0.1667, 0.8333, 0.3503], ["Si", 0.0, 0.0, 0.3503], ["Si", 0.1667, 0.3333, 0.3503], ["Si", 0.3333, 0.6667, 0.3503], ["Si", 0.3333, 0.1667, 0.3503], ["Si", 0.5, 0.5, 0.3503], ["Si", 0.6667, 0.8333, 0.3503], ["Si", 0.5, 1.0, 0.3503], ["Si", 0.6667, 0.3333, 0.3503], ["Si", 0.8333, 0.6667, 0.3503], ["Si", 0.8333, 0.1667, 0.3503], ["C", 0.1667, 0.6667, 0.3375], ["C", 0.3333, 0.0, 0.3375], ["C", 0.1667, 0.1667, 0.3375], ["C", 0.3333, 0.5, 0.3375], ["C", 0.5, 0.8333, 0.3375], ["C", 0.5, 0.3333, 0.3375], ["C", 0.6667, 0.6667, 0.3375], ["C", 0.8333, 0.0, 0.3375], ["C", 0.6667, 0.1667, 0.3375], ["C", 0.8333, 0.5, 0.3375], ["C", 0.0, 0.8333, 0.3375], ["C", 0.0, 0.3333, 0.3375], ["H", 0.1667, 0.6667, 0.3159], ["H", 0.3333, 0.0, 0.3159], ["H", 0.1667, 0.1667, 0.3159], ["H", 0.3333, 0.5, 0.3159], ["H", 0.5, 0.8333, 0.3159], ["H", 0.5, 0.3333, 0.3159], ["H", 0.6667, 0.6667, 0.3159], ["H", 0.8333, 0.0, 0.3159], ["H", 0.6667, 0.1667, 0.3159], ["H", 0.8333, 0.5, 0.3159], ["H", 0.0, 0.8333, 0.3159], ["H", 0.0, 0.3333, 0.3159], ["Si", 0.0002, 0.5002, 0.0075], ["Si", 0.1649, 0.8352, 0.9993], ["Si", 0.9993, 0.9988, 0.9994], ["Si", 0.1668, 0.3343, 0.9997], ["Si", 0.3339, 0.6678, 0.0008], ["Si", 0.3334, 0.168, 0.9999], ["Si", 0.4983, 0.4992, 0.0004], ["Si", 0.6659, 0.8316, 0.9971], ["Si", 0.4997, 0.0051, 0.9988], ["Si", 0.6655, 0.3327, 0.9998], ["Si", 0.8357, 0.67, 0.0001], ["Si", 0.8286, 0.1635, 0.9978], ["C", 0.167, 0.669, 0.0128], ["C", 0.3317, 0.9998, 0.0124], ["C", 0.1658, 0.1677, 0.0119], ["C", 0.3321, 0.5004, 0.0134], ["C", 0.5006, 0.8367, 0.0114], ["C", 0.5002, 0.3341, 0.013], ["C", 0.6668, 0.6661, 0.012], ["C", 0.8322, 0.999, 0.0114], ["C", 0.6664, 0.1676, 0.0126], ["C", 0.8325, 0.5004, 0.0124], ["C", 0.0002, 0.834, 0.0134], ["C", 0.9987, 0.3317, 0.0122], ["Si", 0.1674, 0.6679, 0.0516], ["Si", 0.3329, 0.0001, 0.0505], ["Si", 0.1668, 0.1668, 0.0504], ["Si", 0.3335, 0.4998, 0.051], ["Si", 0.5011, 0.8346, 0.0501], ["Si", 0.4997, 0.3329, 0.0508], ["Si", 0.6669, 0.6673, 0.0503], ["Si", 0.8323, 0.999, 0.0498], ["Si", 0.6659, 0.1658, 0.0504], ["Si", 0.8322, 0.4997, 0.0516], ["Si", 1.0, 0.8341, 0.0509], ["Si", 0.9996, 0.3321, 0.0513], ["C", 0.1667, 0.5, 0.0635], ["C", 0.3333, 0.8333, 0.0635], ["C", 0.1667, 1.0, 0.0635], ["C", 0.3333, 0.3333, 0.0635], ["C", 0.5, 0.6667, 0.0635], ["C", 0.5, 0.1667, 0.0635], ["C", 0.6667, 0.5, 0.0635], ["C", 0.8333, 0.8333, 0.0635], ["C", 0.6667, 1.0, 0.0635], ["C", 0.8333, 0.3333, 0.0635], ["C", 0.0, 0.6667, 0.0635], ["C", 0.0, 0.1667, 0.0635], ["Si", 0.1667, 0.5, 0.1018], ["Si", 0.3333, 0.8333, 0.1018], ["Si", 0.1667, 1.0, 0.1018], ["Si", 0.3333, 0.3333, 0.1018], ["Si", 0.5, 0.6667, 0.1018], ["Si", 0.5, 0.1667, 0.1018], ["Si", 0.6667, 0.5, 0.1018], ["Si", 0.8333, 0.8333, 0.1018], ["Si", 0.6667, 1.0, 0.1018], ["Si", 0.8333, 0.3333, 0.1018], ["Si", 0.0, 0.6667, 0.1018], ["Si", 0.0, 0.1667, 0.1018], ["C", 0.1667, 0.6667, 0.1145], ["C", 0.3333, 0.0, 0.1145], ["C", 0.1667, 0.1667, 0.1145], ["C", 0.3333, 0.5, 0.1145], ["C", 0.5, 0.8333, 0.1145], ["C", 0.5, 0.3333, 0.1145], ["C", 0.6667, 0.6667, 0.1145], ["C", 0.8333, 0.0, 0.1145], ["C", 0.6667, 0.1667, 0.1145], ["C", 0.8333, 0.5, 0.1145], ["C", 0.0, 0.8333, 0.1145], ["C", 0.0, 0.3333, 0.1145], ["Si", 0.1667, 0.6667, 0.1527], ["Si", 0.3333, 0.0, 0.1527], ["Si", 0.1667, 0.1667, 0.1527], ["Si", 0.3333, 0.5, 0.1527], ["Si", 0.5, 0.8333, 0.1527], ["Si", 0.5, 0.3333, 0.1527], ["Si", 0.6667, 0.6667, 0.1527], ["Si", 0.8333, 0.0, 0.1527], ["Si", 0.6667, 0.1667, 0.1527], ["Si", 0.8333, 0.5, 0.1527], ["Si", 0.0, 0.8333, 0.1527], ["Si", 0.0, 0.3333, 0.1527], ["C", 1.0, 0.5, 0.1653], ["C", 0.1667, 0.8333, 0.1653], ["C", 0.0, 0.0, 0.1653], ["C", 0.1667, 0.3333, 0.1653], ["C", 0.3333, 0.6667, 0.1653], ["C", 0.3333, 0.1667, 0.1653], ["C", 0.5, 0.5, 0.1653], ["C", 0.6667, 0.8333, 0.1653], ["C", 0.5, 1.0, 0.1653], ["C", 0.6667, 0.3333, 0.1653], ["C", 0.8333, 0.6667, 0.1653], ["C", 0.8333, 0.1667, 0.1653], ["Si", 1.0, 0.5, 0.2035], ["Si", 0.1667, 0.8333, 0.2035], ["Si", 0.0, 0.0, 0.2035], ["Si", 0.1667, 0.3333, 0.2035], ["Si", 0.3333, 0.6667, 0.2035], ["Si", 0.3333, 0.1667, 0.2035], ["Si", 0.5, 0.5, 0.2035], ["Si", 0.6667, 0.8333, 0.2035], ["Si", 0.5, 1.0, 0.2035], ["Si", 0.6667, 0.3333, 0.2035], ["Si", 0.8333, 0.6667, 0.2035], ["Si", 0.8333, 0.1667, 0.2035], ["C", 0.1667, 0.6667, 0.2163], ["C", 0.3333, 0.0, 0.2163], ["C", 0.1667, 0.1667, 0.2163], ["C", 0.3333, 0.5, 0.2163], ["C", 0.5, 0.8333, 0.2163], ["C", 0.5, 0.3333, 0.2163], ["C", 0.6667, 0.6667, 0.2163], ["C", 0.8333, 0.0, 0.2163], ["C", 0.6667, 0.1667, 0.2163], ["C", 0.8333, 0.5, 0.2163], ["C", 0.0, 0.8333, 0.2163], ["C", 0.0, 0.3333, 0.2163], ["H", 0.1667, 0.6667, 0.2379], ["H", 0.3333, 0.0, 0.2379], ["H", 0.1667, 0.1667, 0.2379], ["H", 0.3333, 0.5, 0.2379], ["H", 0.5, 0.8333, 0.2379], ["H", 0.5, 0.3333, 0.2379], ["H", 0.6667, 0.6667, 0.2379], ["H", 0.8333, 0.0, 0.2379], ["H", 0.6667, 0.1667, 0.2379], ["H", 0.8333, 0.5, 0.2379], ["H", 0.0, 0.8333, 0.2379], ["H", 0.0, 0.3333, 0.2379], ["O", 0.834, 0.6587, 0.5862], ["O", 0.4995, 0.0279, 0.9656], ["Al", 0.2883, 0.0796, 0.7117], ["Ba", 0.3525, 0.7285, 0.758], ["Al", 0.6836, 0.5154, 0.6023], ["O", 0.5512, 0.8686, 0.7003], ["Ba", 0.7856, 0.8202, 0.8044], ["O", 0.8325, 0.1728, 0.9659], ["Ba", 0.4767, 0.8407, 0.8482], ["Al", 0.5057, 0.1885, 0.9518], ["Al", 0.3444, 0.5216, 0.8118], ["Al", 0.1889, 0.8242, 0.6907], ["O", 0.7824, 0.436, 0.897], ["O", 0.7962, 0.2801, 0.6953], ["O", 0.3095, 0.1151, 0.8196], ["O", 0.2181, 0.2213, 0.6384], ["O", 0.7757, 0.6916, 0.8498], ["Al", 0.3973, 0.7131, 0.6879], ["O", 0.4753, 0.6594, 0.6619], ["O", 0.2789, 0.7635, 0.6694], ["O", 0.9309, 0.4931, 0.8226], ["O", 0.4782, 0.4952, 0.9675], ["O", 0.2784, 0.9128, 0.7218], ["O", 0.2291, 0.1579, 0.8665], ["Ba", 0.9236, 0.3519, 0.9301], ["O", 0.3423, 0.6686, 0.5894], ["Ba", 0.6367, 0.3184, 0.6645], ["O", 0.5413, 0.4606, 0.882], ["O", 0.8543, 0.3332, 0.6358], ["O", 0.0084, 0.7026, 0.6963], ["O", 0.4735, 0.5988, 0.839], ["O", 0.6604, 0.3345, 0.9668], ["O", 0.2055, 0.9979, 0.6796], ["O", 0.69, 0.3517, 0.5879], ["Al", 0.3527, 0.1038, 0.8561], ["O", 0.2389, 0.6111, 0.8134], ["O", 0.6929, 0.9879, 0.8199], ["Al", 0.1796, 0.1643, 0.8308], ["O", 0.9849, 0.4802, 0.5869], ["O", 0.8274, 0.1626, 0.5868], ["O", 0.8536, 0.6746, 0.9672], ["O", 0.7349, 0.7373, 0.7343], ["O", 0.6153, 0.7666, 0.8859], ["O", 0.5371, 0.2092, 0.8616], ["Al", 0.0018, 0.828, 0.9515], ["O", 0.4804, 0.0126, 0.587], ["Ba", 0.1726, 0.1435, 0.9259], ["Ba", 0.6081, 0.1023, 0.7254], ["O", 0.1518, 0.8253, 0.9664], ["O", 0.1729, 0.3479, 0.9664], ["Ba", 0.7344, 0.7727, 0.6815], ["O", 0.5251, 0.4952, 0.5871], ["Ba", 0.8862, 0.9924, 0.874], ["O", 0.3482, 0.1738, 0.967], ["Ba", 0.3684, 0.4085, 0.7365], ["O", 0.6327, 0.9246, 0.7634], ["O", 0.988, 0.019, 0.5865], ["Al", 0.1585, 0.1428, 0.6048], ["O", 0.6935, 0.2019, 0.783], ["O", 0.4091, 0.0806, 0.6352], ["Ba", 0.9373, 0.1989, 0.6689], ["O", 0.2843, 0.9164, 0.852], ["Ba", 0.9731, 0.6604, 0.8664], ["Al", 0.0176, 0.1212, 0.7388], ["O", 0.4245, 0.9403, 0.7993], ["Ba", 0.2571, 0.4181, 0.8765], ["Al", 0.3217, 0.0063, 0.6027], ["Ba", 0.0144, 0.6786, 0.628], ["Al", 0.5974, 0.3301, 0.8897], ["Al", 0.6126, 0.02, 0.7917], ["O", 0.4265, 0.5475, 0.7807], ["O", 0.055, 0.5858, 0.7673], ["Al", 0.3284, 0.5045, 0.9542], ["O", 0.8036, 0.9915, 0.6361], ["O", 0.1918, 0.8387, 0.5863], ["Al", 0.2532, 0.0802, 0.6484], ["O", 0.1645, 0.3001, 0.5878], ["O", 0.4546, 0.2323, 0.7084], ["Ba", 0.9632, 0.2578, 0.7965], ["O", 0.1658, 0.1042, 0.7301], ["O", 0.8638, 0.0366, 0.7164], ["O", 0.9973, 0.0515, 0.8273], ["O", 0.3107, 0.1509, 0.5853], ["Ba", 0.0138, 0.4706, 0.7208], ["O", 0.9845, 0.8426, 0.9171], ["O", 0.9195, 0.9912, 0.7644], ["Ba", 0.0056, 0.7951, 0.7469], ["Al", 0.7588, 0.9053, 0.7425], ["Ba", 0.661, 0.3596, 0.8155], ["Al", 0.8396, 0.3257, 0.602], ["Ba", 0.3493, 0.4951, 0.624], ["O", 0.1054, 0.7946, 0.8051], ["Al", 0.8258, 0.9998, 0.602], ["O", 0.6784, 0.8538, 0.5867], ["O", 0.0791, 0.2982, 0.7479], ["O", 0.3228, 0.6547, 0.968], ["Ba", 0.5, 0.8387, 0.9309], ["Ba", 0.5135, 0.886, 0.6318], ["O", 0.6564, 0.8177, 0.9647], ["Al", 0.6048, 0.6266, 0.8641], ["O", 0.0196, 0.2301, 0.9004], ["O", 0.2268, 0.3407, 0.8224], ["O", 0.3519, 0.5431, 0.9207], ["O", 0.7145, 0.5448, 0.6359], ["Al", 0.0776, 0.6141, 0.8023], ["O", 0.2959, 0.581, 0.7122], ["O", 0.1464, 0.9748, 0.6215], ["Al", 0.2731, 0.932, 0.815], ["O", 0.0098, 0.9846, 0.9667], ["O", 0.4979, 0.2147, 0.9176], ["Ba", 0.67, 0.6079, 0.9279]]}, "definitions": "The barrier for holes is the channel's valence edge less the insulator's, and that for electrons is the insulator's conduction edge less the channel's. By our own rule, the glass's valence edge passes over one filled level for every 20 anions, which in oxides usually puts it 0.2 to 0.7 eV under the highest, and with nitrogen can put it further. Its conduction edge passes over up to as many empty levels that are spread over fewer than ten atoms.", "run_times": ["r²SCAN and HSE06 on the channel's crystal (8 atoms): 8 s on 16 vCPUs (Intel Xeon).", "melt, quench and vibrations of the glass with PET-MAD, 6 runs (108 atoms): 2,791 to 3,076 s each on 4 vCPUs (AMD EPYC).", "r²SCAN relaxation of the glass in the DFT code, 6 runs (108 atoms): 156 to 1,293 s each on 16 vCPUs (AMD EPYC, Intel Xeon).", "levels of the glass in the DFT code, once with HSE06 and twice with dielectric-dependent PBE0, 6 runs (108 atoms): 213 to 535 s each on 16 vCPUs (AMD EPYC, Intel Xeon).", "melt and quench of the insulator on the channel with PET-MAD, 10 runs (279 atoms): 1,095 to 4,038 s each on 16 vCPUs (AMD EPYC, Intel Xeon).", "r²SCAN relaxation of the stack in the DFT code, 10 runs (375 atoms): 244 to 581 s each on 16 vCPUs (AMD EPYC, Intel Xeon)."]}